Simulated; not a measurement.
{"formula": "GaS", "space_group": "P6_3/mmc", "property": "relaxed structure and ground state", "method": {"name": "r²SCAN", "program": "ABINIT 10.8.3", "in_general": "The crystal is relaxed with density functional theory in ABINIT, a plane-wave PAW code, using r²SCAN, a meta-GGA functional, with spin. DFT starts from a learned potential's guess (PET-MAD or PET-OMat) where that lies near the starting structure, and from the starting structure too where the guess goes far. A few collinear magnetic orders are tried wherever a moment survives, and the relaxation keeps the starting symmetry unless such an order lowers it. All this is at 0 K, for perfectly ordered crystals, without zero-point energy, spin–orbit coupling, a Hubbard U or long-range dispersion forces. ABINIT's PAW files are the JTH set, which was made with PBE."}, "values": {"volume_Å3_per_atom": 22.48, "density_g_per_cm3": 3.76, "formation_energy_eV_per_atom": -0.78, "band_gap_eV": 2.1, "least_direct_gap_eV": 2.33, "magnetic_order": "none"}, "structure": {"cell": {"a": 3.595, "c": 16.071}, "sites": [["Ga", "4f", "1/3", "2/3", 0.174], ["S", "4f", "1/3", "2/3", 0.6077]], "relaxed_in": "r²SCAN", "starting_structure": "a measured one from the Crystallography Open Database", "before_relaxation": {"space_group": "P6_3/mmc", "cell": {"a": 3.585, "c": 15.5}, "sites": [["Ga", "4f", "1/3", "2/3", 0.17], ["S", "4f", "1/3", "2/3", 0.6]]}}, "measured": ["Measured at an unlisted temperature: a = 3.585 Å and c = 15.500 Å (Wyckoff, Crystal Structures, volume 1, 1963; COD 9008966). The relaxed volume is 4.3% larger. In the measured cell, the relaxed fractional coordinates put every atom within 0.12 Å of its measured place."], "notes_on_the_results": {"notes": ["Relaxed GaS: space group P6_3/mmc, 8 atoms in the primitive cell, 22.48 Å³ per atom, 3.76 g/cm³", "Neighbours: Ga has 3 S at 2.33 Å and 1 Ga at 2.44 Å [GaS₃, with angles of 101°]. S has 3 Ga at 2.33 Å.", "The strongest bonds, judged by their lengths, form layers, and the shortest contact between those is S–S at 4.04 Å.", "Formation energy: −0.780 eV per atom, from α-Ga (space group Cmce) and orthorhombic S₈ (space group Fddd).", "Magnetism: no moments survive from a start with parallel spins.", "Band gap (r²SCAN): 2.10 eV, indirect, from Γ to M. The least direct gap is 2.33 eV, at Γ."]}, "run_times": {"this_calculation": ["ABINIT, r²SCAN single point (8 atoms, 50 k-points, spin-polarised, light settings): 2.8 min on 16 vCPUs (AMD EPYC).", "The learned potential PET-OMat, finite-difference Hessian to precondition DFT's relaxation, 2 runs (8 atoms): 9 to 11 s each on 4 vCPUs.", "ABINIT, r²SCAN relaxation, 2 runs (8 atoms): 4.5 min (50 k-points, 4 steps) and 7.2 min (162 k-points, 3 steps) on 16 vCPUs (AMD EPYC).", "ABINIT, r²SCAN single point with band energies (8 atoms, 98 k-points, bands at 61 k-points): 2.0 min on 16 vCPUs (AMD EPYC).", "Together these used 4.4 vCPU-hours."]}}